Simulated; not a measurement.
{"formula": "HoPdSn", "space_group": "Pnma", "property": "phonon-limited electrical resistivity", "method": {"name": "Harmonic phonons and their coupling to the electrons by linear response in r²SCAN, without spin–orbit coupling, and then the Boltzmann equation, whose result our own script scales to the converged plasma energy", "program": "our DFT code", "known_error": "In our tests it gave 0.35 to 1.6 times the measured resistivities of 37 compounds, and typically 0.85 times, but no crystal in those tests has 4f moments."}, "notes": ["The mesh of phonons stands for a supercell 12 Å wide. The electrons' smearing of 0.4 eV, with which the phonons were calculated, can hide a weak charge-density wave. For the sums over the Fermi surface, the phonons and their coupling were interpolated onto a much denser mesh.", "The resistivity that is given without an axis is the inverse of the conductivity's mean over directions, the mean free path is a mean too, and the plasma energy a root mean square.", "The mean free path isn't scaled to the converged plasma energy, and its convergence with the mesh for the Fermi surface wasn't checked. With an eighth of the points on the mesh for the Fermi surface, the resistivity comes out within 1%, and the wire's differs by under 1%. The full mesh's density of states is within 3% of the converged one. The phonons' own mesh wasn't refined. At q = (0, 0, 0.5), q = (0, 0.5, 0.5), q = (0.5, 0, 0.5) and q = (0.5, 0.5, 0.5) in the reciprocal axes of the cell that is given, where a distortion would double the primitive cell, the phonons are merely interpolated, so an instability there could be missed.", "The 4f moments of Ho, which would scatter the carriers too, are left out.", "In our tests on 20 superconductors, λ in r²SCAN was typically 1.5 times the value inferred from experiment.", "The remaining notes are on the crystal's structure and ground state.", "A real form can lie above another if it is made at high pressure or temperature. DFT can also misrank two forms, as r²SCAN puts rutile above anatase, and hcp Co above bcc.", "Ho is calculated as trivalent, with its 4f electrons held in the core, so their moment and levels are left out. Its PAW file is pslibrary's, regenerated with an added f projector that was set by agreement with VASP.", "The ground state's values with spin–orbit coupling are our DFT code's without it, plus the changes that VASP finds in r²SCAN, since our DFT code can't add it with our PAW files that hold 4f electrons in the core."], "values": {"resistivity_300K_microohm_cm": 36, "resistivity_by_axis_300K_microohm_cm": {"a": 44, "b": 28, "c": 42}, "resistivity_rise_300K_percent_per_K": 0.34, "resistivity_77K_microohm_cm": 7.8, "resistivity_of_8nm_wire_along_best_of_three_axes_300K_microohm_cm": 44, "current_weighted_mean_free_path_300K_nm": 5.9, "drude_lifetime_300K_fs": 8.9, "electronic_thermal_conductivity_by_wiedemann_franz_300K_W_per_m_K": 20, "plasma_energy_eV": 3.9, "plasma_energy_by_axis_eV": {"a": 3.7, "b": 4.3, "c": 3.6}, "root_mean_square_fermi_speed_1e6_m_per_s": 0.55, "states_of_both_spins_at_fermi_level_per_eV_per_atom": 0.41, "electron_phonon_coupling_lambda": 0.45, "transport_electron_phonon_coupling": 0.47, "phonon_energy_below_which_half_of_the_transport_coupling_lies_meV": 9.3, "phonon_energy_below_which_half_of_the_resistivity_at_77K_lies_meV": 8.8}, "structure": {"cell": {"a": 7.153, "b": 4.606, "c": 7.899}, "sites": [["Ho", "4c", -0.0093, 0.25, 0.2077], ["Pd", "4c", 0.2035, 0.25, 0.5829], ["Sn", "4c", 0.3032, 0.25, 0.9117]], "relaxed_in": "r²SCAN", "starting_structure": "a measured one from the Crystallography Open Database"}, "ground_state": {"method": "r²SCAN", "program": "our DFT code", "energy_above_hull_meV_per_atom": 10, "magnetic_order_without_4f_moments": "none"}, "notes_on_the_results": {"notes": ["In μΩ cm, the resistivity is 1207 times the transport coupling, λ_tr, over the square of the plasma energy in eV, times 0.99 for how fully 300 K excites the phonons, and times 0.99 for the rest: the current favours the states that scatter least, and the bands change within kT of the Fermi level. The rise with temperature and the value at 77 K are by Ziman's formula, which at 77 K lay 10 to 80% above the full Boltzmann equation in our tests.", "The wire is a square one along b, the best of three directions at right angles, whose walls scatter every electron diffusely. Wires in other directions may differ: in our two tests on cubic metals, they gave up to 7% more in NiAl, and about twice as much in ReO₃.", "The remaining notes are on the crystal's structure and ground state.", "The crystal lies 10 meV per atom above another structure of this formula, one built by analogy with a form of HoPtSn, in space group P-62m."]}, "run_times": {"this_property": ["Our DFT code, r²SCAN single point (12 atoms, 54 k-points): 24 s on 4 vCPUs (Intel Xeon).", "Our DFT code, r²SCAN single point (12 atoms, 350 k-points): 15 s on 16 vCPUs (Intel Xeon).", "Our DFT code, r²SCAN relaxation (12 atoms, 144 k-points, 2 steps): 12 s on 16 vCPUs (Intel Xeon).", "Our DFT code, r²SCAN DFPT electron–phonon coupling with its ground state, Boltzmann resistivity and Eliashberg equations (12 atoms, 216 k-points, 8-point q-mesh, 4,096-point fine k- and q-mesh): 93 min on 60 vCPUs (Intel Xeon).", "Together these used 94 vCPU-hours."]}}